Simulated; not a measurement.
{"reaction": "Co(acnac)3 → Co(acnac)2 + acnac", "what": "Loss of acnac from tris(4-methylamino-3-penten-2-onato)cobalt as a radical, in the gas", "ligands": {"acnac": "4-methylamino-3-penten-2-onato"}, "about": "Each species is calculated as one uncharged molecule in vacuum, in its lowest form found, whatever its form in a real solid, liquid or vapour. Molecules are chosen to fill series, and some have never been made.", "series": ["Loss of acnac from M(acnac)3 as a radical, in the gas", "Loss of X from CoX3 as a radical, in the gas"], "method": {"program": "The DFT code, in Gaussian basis sets, with all electrons and scalar relativity (X2C).", "structures": "Shapes, conformers and spins were searched with the learned potential OrbMol-v2. The lowest few of each spin were then relaxed in PBE0-D3(BJ), which also gave the harmonic vibrations. That used x2c-TZVPPall on C and H, and the energies' basis on other atoms.", "energies": "Single points on those structures, each with a search for lower electronic states, in x2c-TZVPPall (quadruple zeta from K on) with added diffuse functions, and with no counterpoise correction. Open shells are unrestricted, and so is a singlet where that lowers it. Each species has the spin that is lowest in ωB97M-V, which is the main method. ωB97M(2) is a double hybrid. Its second-order term can fail badly for a partly filled d shell, above all in the first row.", "thermal_terms": "An ideal gas at 1 bar, of rigid rotors with PBE0-D3(BJ)'s unscaled harmonic vibrations. The entropy of modes under about 100 cm⁻¹ is damped by Grimme's formula. Only one conformer counts, so entropies and free energies of floppy molecules are rough. All the methods share these terms, and the spin–orbit shift.", "charges_and_bond_orders": "Intrinsic charges and spin populations come from the DFT code's own form of intrinsic atomic orbitals, and bond orders are Wiberg–Mayer indices in similar orbitals.", "spin_orbit_coupling": "Only degenerate radicals' first-order lowering is counted, from their PBE0 orbitals, or for a free atom from the DFT code's built-in PBE atom."}, "check_against_measurements": "This reaction counts as unchecked, as the check had too few cases like it. On 30 measured transition metals' bond enthalpies (nearly all to F, Cl or methyl, and none of them to Zr or Hf), ωB97M-V is off by a mean of 18 kJ/mol (4.8%), and passes the marks that were set beforehand.", "check_of_the_search": "Of 139 random reactions that were searched again, with 2.5 times the effort and other random starts, 0 of 263 species and 2 of 32 saddles came out over 4 kJ/mol lower. The largest fall in a barrier was 41 kJ/mol (13%). The reaction enthalpies moved by a mean of 0.1 kJ/mol (0.04%). That leaves out 1 whose repeat hadn't ended.", "doubts": ["Some of these results are doubtful; see the notes after them."], "products_less_reactants": {"enthalpy_at_298_K_kJ_per_mol": {"ωB97M-V": 185.2, "PBE0-D3(BJ)": 148.3, "r²SCAN-D4": 226.6, "ωB97M(2)": 271.3}, "agreement": "The 4 values agree on its sign. They span 123 kJ/mol, or 66% of ωB97M-V's.", "its_parts_kJ_per_mol": {"ωB97M-V electronic energy": 203.5, "spin–orbit shift": 0.0, "PBE0-D3(BJ) zero-point energy": -25.6, "heating to 298 K": 7.4}, "PBE0-D3(BJ)_entropy_at_298_K_J_per_mol_K": 285, "ωB97M-V_Gibbs_energy_at_1_bar_kJ_per_mol": {"298 K": 100, "500 K": 44, "700 K": -10}, "D3(BJ)_dispersion's_part_of_PBE0's_value_kJ_per_mol": 52.5}, "the_broken_bond_in_PBE0-D3(BJ)": {"ligand": "acnac", "binds": "by 2 of its 2 possible donor atoms", "distances_Å": {"Co–N": 1.941, "Co–O": 1.892}, "sum_of_those_bonds'_orders": 0.81, "ligand's_intrinsic_charge_e": -0.42, "ligand's_Bader_charge_e": -0.48, "electronic_energy_to_part_the_unrelaxed_fragments_kJ_per_mol": 329, "their_relaxation_afterwards_kJ_per_mol": {"the rest": -102, "the ligand": -60}}, "ceilings_on_the_rate": {"method": "A rough ceiling, as no path was searched: the equilibrium constant, times the rate at which the two products would rejoin if every collision of hard spheres 5 Å across did so, and at most kT/h. A barrier to rejoining, a change of spin or the need to line up makes the real rate lower, perhaps by powers of ten. It's the forward rate alone, in the high-pressure limit, so a small molecule at a reactor's pressure can be far slower, and a surface far faster. The rates aren't checked against measurements, and an error of 10 kJ/mol changes one 8-fold at 300 °C. The methods share their entropies, whose error can be tenfold too, and isn't in the spread.", "200 °C": {"log10_of_the_rate_per_s": {"ωB97M-V": 3.9, "PBE0-D3(BJ)": 8.0, "r²SCAN-D4": -0.6, "ωB97M(2)": -5.6}, "spread_across_methods_in_powers_of_ten": 13.6, "in_ωB97M-V": {"set_by": "the products' parting", "ΔH_kJ_per_mol": 185, "log10_of_the_prefactor_of_exp(−ΔH/RT)_per_s": 24.4}}, "300 °C": {"log10_of_the_rate_per_s": {"ωB97M-V": 7.4, "PBE0-D3(BJ)": 10.7, "r²SCAN-D4": 3.6, "ωB97M(2)": -0.5}, "spread_across_methods_in_powers_of_ten": 11.2, "in_ωB97M-V": {"set_by": "the products' parting", "ΔH_kJ_per_mol": 185, "log10_of_the_prefactor_of_exp(−ΔH/RT)_per_s": 24.2}}, "400 °C": {"log10_of_the_rate_per_s": {"ωB97M-V": 9.8, "PBE0-D3(BJ)": 12.7, "r²SCAN-D4": 6.6, "ωB97M(2)": 3.1}, "spread_across_methods_in_powers_of_ten": 9.5, "in_ωB97M-V": {"set_by": "the products' parting", "ΔH_kJ_per_mol": 184, "log10_of_the_prefactor_of_exp(−ΔH/RT)_per_s": 24.0}}}, "species": [{"species": "Co(acnac)3", "name": "tris(4-methylamino-3-penten-2-onato)cobalt", "formula": "C18H30CoN3O3", "spin": "singlet", "spins_tried": ["singlet", "triplet", "quintet"], "starts_relaxed": {"by the learned potential": 46, "by DFT, until clearly higher": 3}, "in_PBE0-D3(BJ)": {"bonds_to_the_centre": [{"ligand": "acnac", "count": 1, "binds": "by 2 of its 2 possible donor atoms", "distances_Å": {"Co–N": 1.93, "Co–O": 1.883}, "sum_of_those_bonds'_orders": 0.84, "ligand's_intrinsic_charge_e": -0.42}, {"ligand": "acnac", "count": 1, "binds": "by 2 of its 2 possible donor atoms", "distances_Å": {"Co–N": 1.941, "Co–O": 1.892}, "sum_of_those_bonds'_orders": 0.81, "ligand's_intrinsic_charge_e": -0.42}, {"ligand": "acnac", "count": 1, "binds": "by 2 of its 2 possible donor atoms", "distances_Å": {"Co–N": 1.94, "Co–O": 1.882}, "sum_of_those_bonds'_orders": 0.82, "ligand's_intrinsic_charge_e": -0.42}], "angles_degrees": {"N–Co–N": [89, 92, 179], "N–Co–O": [86, 89, 91, 92, 93, 94, 175], "O–Co–O": [86, 90, 173]}, "centre's_charge_e": {"intrinsic": 1.26, "Bader": 1.45}, "dipole_moment_D": 2.34, "highest_filled_level_eV": -5.24, "orbital_gap_eV": 4.5, "zero_point_energy_kJ_per_mol": 1222.6, "entropy_at_298_K_J_per_mol_K": 744, "strongest_harmonic_infrared_bands_[cm⁻¹,km/mol]": [[1462, 229], [1543, 254], [1551, 130], [1573, 1086], [1671, 641]], "atoms_Å": "Co 0.000 0.000 0.000; C -1.391 3.585 -1.842; C -1.293 2.346 -0.996; N -0.316 1.502 -1.170; C 0.610 1.689 -2.265; C -2.316 2.160 -0.036; C -2.535 0.974 0.640; C -3.753 0.808 1.498; O -1.790 -0.052 0.583; H -1.673 3.336 -2.868; H -0.438 4.114 -1.885; H -2.149 4.256 -1.442; H 1.487 2.265 -1.952; H 0.966 0.720 -2.604; H 0.149 2.198 -3.112; H -3.040 2.952 0.083; H -4.372 1.703 1.516; H -4.343 -0.033 1.129; H -3.437 0.558 2.513; C 0.374 1.779 3.859; C 0.206 0.789 2.739; N 0.409 1.155 1.505; C 0.983 2.452 1.236; C -0.127 -0.531 3.116; C -0.014 -1.620 2.273; C -0.157 -3.008 2.823; O 0.235 -1.570 1.029; H 1.432 1.978 4.046; H -0.055 1.383 4.777; H -0.104 2.731 3.626; H 0.208 3.216 1.109; H 1.564 2.393 0.319; H 1.658 2.776 2.030; H -0.336 -0.716 4.159; H -0.306 -3.012 3.901; H -1.003 -3.499 2.338; H 0.736 -3.587 2.578; C 0.097 -3.027 -3.008; C 0.495 -1.968 -2.015; N -0.398 -1.191 -1.479; C -1.780 -1.278 -1.888; C 1.882 -1.869 -1.741; C 2.467 -0.880 -0.981; C 3.961 -0.806 -0.868; O 1.849 0.038 -0.350; H -0.716 -3.643 -2.623; H -0.244 -2.581 -3.946; H 0.946 -3.669 -3.233; H -2.218 -0.281 -1.888; H -1.893 -1.699 -2.887; H -2.356 -1.882 -1.181; H 2.533 -2.587 -2.216; H 4.245 -0.905 0.182; H 4.457 -1.580 -1.450; H 4.304 0.175 -1.204"}}, {"species": "Co(acnac)2", "name": "bis(4-methylamino-3-penten-2-onato)cobalt", "formula": "C12H20CoN2O2", "spin": "quartet", "⟨S²⟩_in_ωB97M-V": 3.76, "spins_tried": ["doublet", "quartet"], "electronic_energies_of_other_low_spins_over_this_one_kJ_per_mol": {"doublet": {"ωB97M-V": 37.0, "PBE0-D3(BJ)": 48.2, "r²SCAN-D4": 12.7, "ωB97M(2)": -7.0}}, "starts_relaxed": {"by the learned potential": 66, "by DFT, until clearly higher": 3}, "in_PBE0-D3(BJ)": {"bonds_to_the_centre": [{"ligand": "acnac", "count": 2, "binds": "by 2 of its 2 possible donor atoms", "distances_Å": {"Co–N": 1.962, "Co–O": 1.926}, "sum_of_those_bonds'_orders": 0.67, "ligand's_intrinsic_charge_e": -0.65}], "angles_degrees": {"N–Co–N": [116], "N–Co–O": [97, 115], "O–Co–O": [118]}, "centre's_charge_e": {"intrinsic": 1.29, "Bader": 1.32}, "centre's_intrinsic_spin_population": 2.67, "dipole_moment_D": 3.0, "highest_filled_level_eV": -5.65, "orbital_gap_eV": 4.98, "zero_point_energy_kJ_per_mol": 805.9, "entropy_at_298_K_J_per_mol_K": 624, "strongest_harmonic_infrared_bands_[cm⁻¹,km/mol]": [[1434, 204], [1461, 212], [1528, 402], [1572, 910], [1636, 573]], "atoms_Å": "Co 0.000 0.000 0.000; C 2.072 2.013 3.173; C 1.167 1.704 2.014; N 1.127 0.485 1.531; C 1.958 -0.542 2.123; C 0.398 2.776 1.507; C -0.502 2.751 0.449; C -1.214 4.016 0.067; O -0.800 1.733 -0.258; H 1.823 1.393 4.038; H 1.995 3.058 3.463; H 3.113 1.798 2.919; H 3.025 -0.309 2.043; H 1.787 -1.482 1.600; H 1.729 -0.703 3.182; H 0.531 3.729 1.999; H -0.942 4.858 0.701; H -2.292 3.853 0.125; H -0.983 4.257 -0.973; C -2.316 -3.607 -0.197; C -1.295 -2.537 -0.459; N -1.276 -1.462 0.292; C -2.240 -1.325 1.362; C -0.398 -2.765 -1.529; C 0.624 -1.935 -1.971; C 1.463 -2.369 -3.138; O 0.941 -0.804 -1.476; H -2.220 -3.996 0.819; H -3.328 -3.206 -0.288; H -2.207 -4.433 -0.895; H -2.158 -2.129 2.102; H -3.271 -1.316 0.992; H -2.068 -0.381 1.877; H -0.527 -3.693 -2.066; H 2.512 -2.401 -2.836; H 1.382 -1.626 -3.934; H 1.170 -3.344 -3.525"}}, {"species": "acnac", "name": "the neutral radical of the 4-methylamino-3-penten-2-onato ligand", "formula": "C6H10NO", "smiles": "C[N]C(C)=CC(C)=O", "spin": "doublet", "⟨S²⟩_in_ωB97M-V": 0.788}], "notes_on_the_results": {"doubts": ["Without the double hybrid the functionals' values of the reaction energy still span 78 kJ/mol, and no CCSD(T) decides between them.", "The reaction energy by ωB97M(2) lies 45 kJ/mol outside the range of ωB97M-V, PBE0-D3(BJ) and r²SCAN-D4. Either side may be wrong, as where one determinant describes a species badly.", "The methods disagree on the spin of Co(acnac)2: the doublet is lower in ωB97M(2). Every value is for the quartet."]}, "run_times": ["search over shapes, conformers and spins, with the learned potential OrbMol-v2, 3 runs (18 to 55 atoms): 53 to 1,153 s each on 4 vCPUs (AMD EPYC, Intel Xeon).", "PBE0-D3(BJ) relaxations and vibrations, in the DFT code (55 atoms): 2,482 s on 32 vCPUs (Intel Xeon).", "single points in four functionals, with PBE0's charges and bond orders, in the DFT code (55 atoms): 2,111 s on 32 vCPUs (Intel Xeon).", "PBE0-D3(BJ) relaxations and vibrations, in the DFT code (37 atoms): 3,814 s on 16 vCPUs (AMD EPYC).", "single points in four functionals, with PBE0's charges and bond orders, in the DFT code, 2 runs (37 atoms): 974 to 1,014 s each on 16 vCPUs (AMD EPYC).", "PBE0-D3(BJ) relaxations and vibrations, in the DFT code (18 atoms): 93 s on 8 vCPUs (AMD EPYC).", "single points in four functionals, with PBE0's charges and bond orders, in the DFT code (18 atoms): 47 s on 8 vCPUs (AMD EPYC).", "PBE0-D3(BJ) single points of the two unrelaxed fragments, in the DFT code (37 atoms): 75 s on 16 vCPUs (Intel Xeon)."]}